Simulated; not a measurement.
{"title": "Ligand's swap with surface hydrogen, on Ge(100)-(2×1), with one H on each dimer atom: GaMe₃ swaps Me for the hydrogen of Ge–H", "sort": "ligand's swap with surface hydrogen", "process": "Steps of this sort occur in area-selective deposition. These molecules and this surface are one of many combinations that were calculated for comparison, and need not be a working process.", "equation": "Ge–H* + GaMe₃ → Ge–Me* + GaHMe₂", "notation": "A star marks what is bound to the surface. Me is methyl.", "surface": "Ge(100)-(2×1), with one H on each dimer atom", "molecules": ["GaMe₃, trimethylgallium (TMGa)"], "series": [{"series": "on several surfaces: GaMe₃ swaps Me for the hydrogen of X–H", "what_changes": "the surface", "here": "Ge(100)-(2×1), with one H on each dimer atom"}, {"series": "on Ge(100)-(2×1), with one H on each dimer atom: MMe₃ swaps Me for the hydrogen of Ge–H", "what_changes": "the central atom M", "here": "Ga"}], "method": {"slab": "The slab was cut from the bulk crystal, with 7 atomic layers and an H-capped back. The lowest 2 layers and their H are held. The cell has r²SCAN+rVV10's own lattice constants. For this record DFT relaxed all but the 32 held atoms of the slab's 80 (Ge₅₆H₂₄), in a periodic cell of 11.31 by 11.31 Å at 90° (1.28 nm²) that is 27.5 Å high.", "dft": "Plane-wave PAW DFT in our DFT code, with a cutoff of 510 eV (around which the plane waves fade out), a 2×2 mesh of k-points shifted from Γ by 0.5 and 0.5 of a step, Gaussian smearing of 0.01 eV and a dipole correction. Each gas is one molecule in a box, at the same cutoff. Structures were converged on r²SCAN+rVV10's own forces, to 0.03 eV/Å unless a doubt says otherwise, by our optimiser, in which a learned potential only chooses the next point. Each energy is then a single point with a search for lower electronic states, magnetic ones included. The values in HSE06-D3(BJ), rev-vdW-DF2, RPBE and ωB97M-V are such single points on r²SCAN+rVV10's structures, and not those methods' own minima or saddles. RPBE has no dispersion term, so can put a state that dispersion binds, as it does a large adsorbed molecule, far too high.", "search": "Paths were searched with the potential PET-MAD (PET-MAD-S 1.6, learned from r²SCAN without spin), with D3(BJ) added. From 2 choices of reacting atoms it relaxed 224 poses with the bonds half made, tried to climb from 32 of them to saddles, and drove the bonds from 20 other starts, and found 17 paths, repeats included. A second learned potential made 148 further searches for saddles and relaxed 200 poses of the adsorbed gas. 4 of the lowest paths were then tried in DFT. The record gives one that runs downhill from the gas if there is one, and otherwise the lowest, preferring those without side reactions. Each saddle has a negative curvature in DFT, and was followed down on both sides. A lower path, or another reaction altogether, may exist. Any barrier between the gas and the path's start wasn't searched for in DFT.", "zero_point_terms": "They are harmonic, from the vibrations of 19 atoms at and around the reacting bonds, with all the others held. Each is for r²SCAN+rVV10's own states, and needn't suit a method whose value is between others.", "warnings": "The optimiser's points go through the program's interface for dynamics, which can warn of a trajectory's energy whenever the search jumps to an unrelated structure. A real change of electronic state at a given structure shows against its single point, and is then listed as a doubt."}, "known_errors": ["This sort of step hasn't been checked against measurements. Where 17 of our saddles' energies from the gas were set against experiments, mostly for small molecules on silicon and metals, r²SCAN+rVV10 was off by 0.38 eV on average (70% of their mean size), and too low in 16. On the same structures the error was 0.30 eV (55%) in rev-vdW-DF2, 0.28 eV (51%) in RPBE.", "In 97 random steps of this kind, searched with one potential, a second search with twice the tries found a path more than 0.1 eV lower, or one with no barrier, in 16, where barriers averaged 0.9 eV. Three slower ones hadn't ended, and neither search can find a mechanism that wasn't among its routes.", "On our structures, mostly of non-metals, VASP's single points repeated 133 of r²SCAN+rVV10's barriers to 0.008 eV on average (1% of their mean size), and 159 reaction energies to 0.012 eV (1%). A finer k-mesh moved such values by under 0.01 eV on average (under 1%), and by 0.17 eV at most.", "Energies are electronic ones, extrapolated to no smearing, with no zero-point, thermal or entropy terms and no spin–orbit coupling. They hold for this slab and coverage, and the slab's size wasn't varied for this case."], "reacting_bonds": {"site_and_mechanism": "at a GeH bonded to three Ge", "bonds_to_form": ["Ge50–C86", "Ga81–H74"], "bonds_to_break": ["Ge50–H74"], "bonds_free_to_break_or_stay": ["Ga81–C86"]}, "outcome": "One saddle was found on the path.", "values": [{"quantity": "barrier", "definition": "The energy of the saddle less that of the adsorbed complex. The path itself starts 0.05 eV above the latter, and no barrier between those two was calculated.", "eV": {"r²SCAN+rVV10": 1.16, "HSE06-D3(BJ)": 1.21, "rev-vdW-DF2": 1.08, "RPBE": 1.24, "ωB97M-V": 1.41}, "agreement": "The slab's 4 methods with dispersion span 0.33 eV, or 28% of r²SCAN+rVV10's value.", "zero_point_term_to_add_eV": {"r²SCAN+rVV10": 0.01}}, {"quantity": "saddle's energy from the gas", "definition": "The energy of the saddle less that of the reactants apart. It's negative where the saddle lies below the gas's level.", "eV": {"r²SCAN+rVV10": 0.63, "HSE06-D3(BJ)": 0.57, "rev-vdW-DF2": 0.63, "RPBE": 1.61, "ωB97M-V": 0.85}, "agreement": "The slab's 4 methods with dispersion agree on the sign, and span 0.28 eV, or 44% of r²SCAN+rVV10's value. RPBE, without dispersion, has the same sign as r²SCAN+rVV10.", "zero_point_term_to_add_eV": {"r²SCAN+rVV10": 0.06}}, {"quantity": "reverse barrier", "definition": "The energy of the saddle less that of the path's end.", "eV": {"r²SCAN+rVV10": 1.12, "HSE06-D3(BJ)": 1.18, "rev-vdW-DF2": 1.02, "RPBE": 1.04, "ωB97M-V": 1.37}, "agreement": "The slab's 4 methods with dispersion span 0.35 eV, or 31% of r²SCAN+rVV10's value.", "zero_point_term_to_add_eV": {"r²SCAN+rVV10": -0.02}}, {"quantity": "largest rise", "definition": "Each method's own largest rise from one state to a later one, between the reactants and the products, among the states that it calculated. In r²SCAN+rVV10 it's from the adsorbed complex to the saddle.", "eV": {"r²SCAN+rVV10": 1.16, "HSE06-D3(BJ)": 1.21, "rev-vdW-DF2": 1.08, "RPBE": 1.61, "ωB97M-V": 1.41}, "agreement": "The slab's 4 methods with dispersion span 0.33 eV, or 28% of r²SCAN+rVV10's value.", "zero_point_term_to_add_eV": {"r²SCAN+rVV10": 0.01}}, {"quantity": "adsorption energy", "definition": "The energy of the adsorbed complex less that of the reactants apart. It's negative where the gas binds, before it reacts. Only places near the reacting sites were searched.", "eV": {"r²SCAN+rVV10": -0.53, "HSE06-D3(BJ)": -0.64, "rev-vdW-DF2": -0.45, "RPBE": 0.37, "ωB97M-V": -0.56}, "agreement": "The slab's 4 methods with dispersion agree on the sign, and span 0.19 eV, or 36% of r²SCAN+rVV10's value. RPBE, without dispersion, has the opposite sign to r²SCAN+rVV10.", "zero_point_term_to_add_eV": {"r²SCAN+rVV10": 0.05}}, {"quantity": "reaction energy", "definition": "The energy of the products apart less that of the reactants apart. It's negative where the step releases energy. The surface after was relaxed from this path's end, and may not be in its lowest form.", "eV": {"r²SCAN+rVV10": 0.02, "HSE06-D3(BJ)": -0.01, "rev-vdW-DF2": 0.0, "RPBE": 0.09, "ωB97M-V": 0.01}, "agreement": "The slab's 4 methods with dispersion lie on both sides of zero, and span 0.03 eV.", "zero_point_term_to_add_eV": {"r²SCAN+rVV10": 0.01}}, {"quantity": "reaction energy before anything leaves", "definition": "The energy of the path's end less that of the reactants apart.", "eV": {"r²SCAN+rVV10": -0.49, "HSE06-D3(BJ)": -0.62, "rev-vdW-DF2": -0.39, "RPBE": 0.57, "ωB97M-V": -0.52}, "agreement": "The slab's 4 methods with dispersion agree on the sign, and span 0.23 eV, or 47% of r²SCAN+rVV10's value. RPBE, without dispersion, has the opposite sign to r²SCAN+rVV10.", "zero_point_term_to_add_eV": {"r²SCAN+rVV10": 0.08}}, {"quantity": "desorption energy of what leaves", "definition": "The energy of the products apart less that of the path's end. It includes the surface's relaxation afterwards, and no barrier to it was searched for.", "eV": {"r²SCAN+rVV10": 0.51, "HSE06-D3(BJ)": 0.61, "rev-vdW-DF2": 0.39, "RPBE": -0.47, "ωB97M-V": 0.53}, "agreement": "The slab's 4 methods with dispersion agree on the sign, and span 0.22 eV, or 43% of r²SCAN+rVV10's value. RPBE, without dispersion, has the opposite sign to r²SCAN+rVV10.", "zero_point_term_to_add_eV": {"r²SCAN+rVV10": -0.07}}], "rate_constants": {"about": "log₁₀ of rates in s⁻¹ over one saddle at one site, by harmonic transition-state theory. Each takes its method's energies, and r²SCAN+rVV10's quantum vibrations of the atoms that the zero-point terms cover, with those under 50 cm⁻¹ raised to that. The spread is that of the methods with dispersion. It isn't the whole error, since tunnelling, other paths, anharmonic motion and the other atoms' entropy are left out. None is given where a barrier is too low for the theory, or from a molecule that the method binds by under 3kT. They haven't been checked against measurements, and aren't rates of growth or etching.", "tables": [{"of": "From the gas over the saddle. It's for a free site and an ideal gas at 1 Torr, and holds while adsorbed molecules mostly desorb again. None is given where they would mostly fill the site.", "rates": [{"celsius": 100, "log10_per_second": {"r²SCAN+rVV10": -10.2, "HSE06-D3(BJ)": -9.3, "rev-vdW-DF2": -10.2, "RPBE": -23.4, "ωB97M-V": -13.2}, "spread_in_decades": 3.9}, {"celsius": 200, "log10_per_second": {"r²SCAN+rVV10": -8.2, "HSE06-D3(BJ)": -7.5, "rev-vdW-DF2": -8.2, "RPBE": -18.6, "ωB97M-V": -10.6}, "spread_in_decades": 3.1}, {"celsius": 300, "log10_per_second": {"r²SCAN+rVV10": -6.9, "HSE06-D3(BJ)": -6.3, "rev-vdW-DF2": -6.9, "RPBE": -15.5, "ωB97M-V": -8.8}, "spread_in_decades": 2.5}, {"celsius": 400, "log10_per_second": {"r²SCAN+rVV10": -6.0, "HSE06-D3(BJ)": -5.4, "rev-vdW-DF2": -5.9, "RPBE": -13.3, "ωB97M-V": -7.6}, "spread_in_decades": 2.2}]}, {"of": "From the adsorbed complex over the saddle. The molecule can desorb instead, so this doesn't rank gases by how readily they react.", "rates": [{"celsius": 100, "log10_per_second": {"r²SCAN+rVV10": -3.8, "HSE06-D3(BJ)": -4.4, "rev-vdW-DF2": -2.7, "RPBE": null, "ωB97M-V": -7.2}, "spread_in_decades": 4.5}, {"celsius": 200, "log10_per_second": {"r²SCAN+rVV10": -0.5, "HSE06-D3(BJ)": -0.9, "rev-vdW-DF2": 0.4, "RPBE": null, "ωB97M-V": -3.1}, "spread_in_decades": 3.5}, {"celsius": 300, "log10_per_second": {"r²SCAN+rVV10": 1.7, "HSE06-D3(BJ)": 1.3, "rev-vdW-DF2": 2.4, "RPBE": null, "ωB97M-V": -0.5}, "spread_in_decades": 2.9}, {"celsius": 400, "log10_per_second": {"r²SCAN+rVV10": 3.2, "HSE06-D3(BJ)": 2.9, "rev-vdW-DF2": 3.8, "RPBE": null, "ωB97M-V": 1.3}, "spread_in_decades": 2.5}]}, {"of": "Backwards from the path's end over the saddle. The molecule can desorb instead, so this doesn't rank gases by how readily they react.", "rates": [{"celsius": 100, "log10_per_second": {"r²SCAN+rVV10": -2.8, "HSE06-D3(BJ)": -3.7, "rev-vdW-DF2": -1.5, "RPBE": null, "ωB97M-V": -6.1}, "spread_in_decades": 4.6}, {"celsius": 200, "log10_per_second": {"r²SCAN+rVV10": 0.4, "HSE06-D3(BJ)": -0.3, "rev-vdW-DF2": 1.4, "RPBE": null, "ωB97M-V": -2.3}, "spread_in_decades": 3.7}, {"celsius": 300, "log10_per_second": {"r²SCAN+rVV10": 2.4, "HSE06-D3(BJ)": 1.8, "rev-vdW-DF2": 3.3, "RPBE": null, "ωB97M-V": 0.2}, "spread_in_decades": 3.1}, {"celsius": 400, "log10_per_second": {"r²SCAN+rVV10": 3.8, "HSE06-D3(BJ)": 3.4, "rev-vdW-DF2": 4.6, "RPBE": null, "ωB97M-V": 2.0}, "spread_in_decades": 2.6}]}]}, "notes": ["A separate search over sites and conformers found no product of this equation alone that lies more than 0.05 eV below this path's."], "states": {"about": "All of these are r²SCAN+rVV10's, unless a key names another method. An atom's number is its place in the cell, and a bonded neighbour is any atom within about 1.3 times the sum of the covalent radii, which at a saddle can be a mere contact. Energies count from the surface before the step, with any arriving gas far away. An imaginary wavenumber is from DFT's curvature along a direction that the optimiser's model gave, so its size is a lower limit. Stiff vibrations are the harmonic ones above 1300 cm⁻¹, of the atoms around the reacting bonds alone. Bader's charges are left out where their basins were doubtful, and on a slab with covalent bonds between like atoms, where their signs can mislead. Löwdin's are on another scale, and are too positive by the electrons that their orbitals miss, as their mean shows. A slab's gap and edges are those of the whole thin slab at its k-points, surface states and underside included, so they aren't the material's own. Those points omit Γ, so they can overstate even the slab's gap, and serve only to compare states. Where a molecule has no bound empty level, its LUMO is a state of its box. The dipole is the whole cell's, and is positive where its positive end is on top.", "in_order": [{"state": "the surface before the step", "is": "a minimum", "lengths_Å": {"Ge50–H74": 1.54}, "stiff_vibrations_per_cm": [2048, 2056], "bonded_neighbours_Å": {"Ge50": "H74 1.54, Ge42 2.45, Ge47 2.45, Ge53 2.50", "H74": "Ge50 1.54"}, "loewdin_charges_e": {"Ge50": 0.1, "H74": -0.02, "mean of all atoms": 0.03}, "gap_eV": {"r²SCAN+rVV10": 1.39, "HSE06-D3(BJ)": 1.79}, "band_edges_from_the_vacuum_eV": {"r²SCAN+rVV10": {"highest_filled": -4.93, "lowest_empty": -3.54}, "HSE06-D3(BJ)": {"highest_filled": -5.11, "lowest_empty": -3.32}}, "dipole_e_Å": -0.01}, {"state": "the arriving gas", "is": "a molecule of GaC₃H₉", "lengths_Å": {"Ga81–C86": 1.96}, "bonded_neighbours_Å": {"Ga81": "C82 1.96, C86 1.96, C90 1.96", "C86": "H89 1.09, H88 1.09, H87 1.09, Ga81 1.96"}, "loewdin_charges_e": {"Ga81": 0.96, "C86": -0.8, "mean of all atoms": 0.03}, "homo_lumo_gap_eV": {"r²SCAN+rVV10": 5.43, "HSE06-D3(BJ)": 6.16}}, {"state": "the adsorbed complex", "is": "a minimum off the path, the lowest that was found with the gas whole, which may lie at another site", "energy_eV": -0.53, "lengths_Å": {"Ga81–C86": 1.97, "Ga81–H74": 2.05, "Ga81–Ge50": 3.47}, "bonded_neighbours_Å": {"Ge50": "H74 1.56, Ge47 2.45, Ge42 2.45, Ge53 2.49", "H74": "Ge50 1.56", "Ga81": "C90 1.97, C82 1.97, C86 1.97", "C86": "H88 1.09, H89 1.09, H87 1.09, Ga81 1.97"}, "loewdin_charges_e": {"Ge50": 0.15, "H74": -0.06, "Ga81": 0.83, "C86": -0.77, "mean of all atoms": 0.03}, "gap_eV": {"r²SCAN+rVV10": 1.39, "HSE06-D3(BJ)": 1.79}, "dipole_e_Å": -0.11}, {"state": "the path's start", "is": "a minimum", "energy_eV": -0.48, "lengths_Å": {"Ge50–C86": 3.89, "Ga81–H74": 2.08, "Ge50–H74": 1.56, "Ga81–C86": 1.97}}, {"state": "the saddle", "is": "a saddle", "energy_eV": 0.63, "lengths_Å": {"Ge50–C86": 2.51, "Ga81–H74": 1.68, "Ge50–H74": 1.83, "Ga81–C86": 2.15}, "angles_deg": {"H74–Ge50–C86": 84, "Ga81–C86–Ge50": 72, "Ge50–H74–Ga81": 103, "C86–Ga81–H74": 101}, "imaginary_wavenumber_per_cm": 169, "bonded_neighbours_Å": {"Ge50": "H74 1.83, Ge47 2.45, Ge42 2.46, Ge53 2.65, Ga81 2.75", "H74": "Ga81 1.68, Ge50 1.83", "Ga81": "H74 1.68, C82 1.96, C90 1.96, C86 2.15, Ge50 2.75", "C86": "H87 1.09, H89 1.09, H88 1.10, Ga81 2.15"}, "loewdin_charges_e": {"Ge50": 0.3, "H74": -0.11, "Ga81": 0.69, "C86": -0.72, "mean of all atoms": 0.03}, "gap_eV": {"r²SCAN+rVV10": 1.35, "HSE06-D3(BJ)": 1.75}, "dipole_e_Å": 0.06}, {"state": "the path's end", "is": "a minimum", "energy_eV": -0.49, "lengths_Å": {"Ge50–C86": 1.98, "Ga81–H74": 1.58, "Ge50–H74": 2.87, "Ga81–C86": 3.03}, "bonded_neighbours_Å": {"Ge50": "C86 1.98, Ge47 2.46, Ge42 2.46, Ge53 2.49", "H74": "Ga81 1.58", "Ga81": "H74 1.58, H75 1.97, C90 1.97, C82 1.97, Ge51 3.08", "C86": "H87 1.09, H89 1.09, H88 1.09, Ge50 1.98"}, "loewdin_charges_e": {"Ge50": 0.3, "H74": -0.17, "Ga81": 0.61, "C86": -0.66, "mean of all atoms": 0.03}, "gap_eV": {"r²SCAN+rVV10": 1.39, "HSE06-D3(BJ)": 1.79}, "dipole_e_Å": 0.04, "other_bonds_since_the_reactants": "Ge51–Ga81 and H75–Ga81 formed"}, {"state": "the surface after the step", "is": "a minimum", "lengths_Å": {"Ge50–C86": 1.98}, "stiff_vibrations_per_cm": [1449, 1453, 2036, 3039, 3133, 3135], "bonded_neighbours_Å": {"Ge50": "C86 1.98, Ge47 2.45, Ge42 2.45, Ge53 2.50", "C86": "H87 1.09, H88 1.09, H89 1.09, Ge50 1.98"}, "loewdin_charges_e": {"Ge50": 0.29, "C86": -0.68, "mean of all atoms": 0.03}, "gap_eV": {"r²SCAN+rVV10": 1.39, "HSE06-D3(BJ)": 1.78}, "band_edges_from_the_vacuum_eV": {"r²SCAN+rVV10": {"highest_filled": -4.78, "lowest_empty": -3.39}, "HSE06-D3(BJ)": {"highest_filled": -4.96, "lowest_empty": -3.18}}, "dipole_e_Å": 0.1}, {"state": "the leaving gas", "is": "a molecule of GaC₂H₇", "lengths_Å": {"Ga81–H74": 1.56}, "bonded_neighbours_Å": {"H74": "Ga81 1.56", "Ga81": "H74 1.56, C90 1.95, C82 1.95"}, "loewdin_charges_e": {"H74": -0.15, "Ga81": 0.81, "mean of all atoms": 0.03}, "homo_lumo_gap_eV": {"r²SCAN+rVV10": 5.26, "HSE06-D3(BJ)": 5.97}}]}, "structures": {"about": "Positions in Å of the reacting groups and the atoms that hold them, with the vacuum along +z. The slab is periodic in its plane, so two bonded atoms may be printed a cell apart. The minima and saddles are r²SCAN+rVV10's.", "the path's start": "Ge42 7.14 6.98 13.98; Ge47 9.99 9.83 14.01; Ge50 9.02 7.94 15.20; Ge51 5.12 11.84 15.27; Ge53 10.79 6.18 15.26; H74 8.56 8.27 16.66; H75 5.47 11.45 16.71; Ga81 8.84 9.51 18.30; C82 7.26 8.66 19.12; H83 6.37 8.79 18.49; H84 7.05 9.16 20.07; H85 7.40 7.60 19.32; C86 10.65 8.79 18.63; H87 10.62 7.77 19.01; H88 11.16 9.41 19.37; H89 11.26 8.81 17.72; C90 8.61 11.29 17.49; H91 8.61 11.24 16.40; H92 7.66 11.74 17.80; H93 9.42 11.97 17.79", "the saddle": "Ge42 7.13 6.96 13.97; Ge47 10.01 9.85 13.98; Ge50 8.89 8.10 15.27; Ge51 5.12 11.85 15.26; Ge53 10.75 6.21 15.29; H74 7.57 9.29 15.70; H75 5.48 11.48 16.71; Ga81 7.74 9.46 17.36; C82 6.17 8.62 18.16; H83 5.28 9.23 18.00; H84 6.31 8.50 19.24; H85 5.99 7.63 17.73; C86 9.36 8.10 17.73; H87 9.21 7.02 17.74; H88 9.22 8.45 18.77; H89 10.39 8.34 17.47; C90 8.48 11.26 17.66; H91 8.96 11.65 16.76; H92 7.69 11.95 17.95; H93 9.23 11.24 18.45", "the path's end": "Ge42 7.18 7.00 14.05; Ge47 9.97 9.79 14.04; Ge50 9.08 7.90 15.34; Ge51 5.06 11.91 15.18; Ge53 10.83 6.14 15.20; H74 7.07 9.90 15.74; H75 5.35 11.63 16.70; Ga81 6.68 10.27 17.23; C82 5.40 9.10 18.16; H83 4.50 9.65 18.45; H84 5.85 8.71 19.07; H85 5.09 8.26 17.53; C86 8.85 8.15 17.28; H87 9.54 7.49 17.80; H88 7.83 7.89 17.58; H89 9.08 9.18 17.56; C90 7.82 11.55 18.20; H91 8.70 11.84 17.62; H92 7.27 12.45 18.45; H93 8.16 11.10 19.14"}, "run_times": ["search for the step's paths with the learned potential PET-MAD and D3(BJ) (93 atoms): 3,062 s on 16 vCPUs (AMD EPYC).", "first guesses at the step's saddles with the learned potential PET-MAD and D3(BJ) (93 atoms): 294 s on 16 vCPUs (Intel Xeon).", "searches for saddles and their ends with a learned potential, and not DFT, 3 runs (93 atoms): 15 to 45 s each on one shared H100.", "turning groups about their bonds, with no energies: 3 s on 4 vCPUs (AMD EPYC).", "relaxations with a learned potential, and not DFT, 2 runs (83 to 93 atoms): 21 to 24 s each on one shared H100.", "checks of the proposed structures with the learned potential PET-MAD and D3(BJ), 2 runs (93 atoms): 44 to 51 s each on 8 vCPUs (AMD EPYC, Intel Xeon).", "r²SCAN+rVV10 relaxation in our DFT code, with the learned potential PET-MAD choosing the steps, 9 runs (80 to 93 atoms): 43 to 232 s each on 16 vCPUs (AMD EPYC, Intel Xeon).", "r²SCAN+rVV10 single point in our DFT code, with a search for lower electronic states, 12 runs (80 to 93 atoms): 116 to 357 s each on 16 vCPUs (AMD EPYC, AMD EPYC 9755, Intel Xeon, Intel Xeon 6975P-C, Intel Xeon Platinum 8488C).", "r²SCAN+rVV10 relaxation of a molecule in our DFT code, with the learned potential PET-MAD choosing the steps, 2 runs (10 to 13 atoms): 25 to 26 s each on 8 vCPUs (AMD EPYC, Intel Xeon).", "r²SCAN+rVV10 single point of a molecule in our DFT code, with a search for lower electronic states, 2 runs (10 to 13 atoms): 27 to 36 s each on 8 vCPUs (AMD EPYC, AMD EPYC 9755).", "r²SCAN+rVV10 search for saddles and their ends in our DFT code, with the learned potential PET-MAD choosing the steps (93 atoms): 1,001 s on 16 vCPUs (AMD EPYC).", "search for the lowest product with the learned potential PET-MAD and D3(BJ) (93 atoms): 123 s on 16 vCPUs (Intel Xeon).", "rev-vdW-DF2 single point of a molecule in our DFT code, with a search for lower electronic states, 2 runs (10 to 13 atoms): 19 to 32 s each on 8 vCPUs (AMD EPYC, Intel Xeon).", "RPBE single point of a molecule in our DFT code, with a search for lower electronic states, 2 runs (10 to 13 atoms): 12 to 15 s each on 8 vCPUs (AMD EPYC).", "HSE06-D3(BJ) single point of a molecule in our DFT code, with a search for lower electronic states, 2 runs (10 to 13 atoms): 25 to 29 s each on 8 vCPUs (AMD EPYC).", "ωB97M-V single point of a molecule in our DFT code, with a search for lower electronic states, 2 runs (10 to 13 atoms): 54 to 85 s each on 8 vCPUs (AMD EPYC).", "rev-vdW-DF2 single point in our DFT code, with a search for lower electronic states (80 atoms): 61 s on 16 vCPUs (AMD EPYC).", "RPBE single point in our DFT code, with a search for lower electronic states (80 atoms): 61 s on 16 vCPUs (AMD EPYC).", "HSE06-D3(BJ) single point in our DFT code, with a search for lower electronic states (80 atoms): 19 s on one H200.", "ωB97M-V single point in our DFT code, with a search for lower electronic states (80 atoms): 48 s on one H200.", "rev-vdW-DF2 single points on 4 structures in our DFT code, with a search for lower electronic states (93 atoms): 426 s on 16 vCPUs (AMD EPYC).", "RPBE single points on 4 structures in our DFT code, with a search for lower electronic states (93 atoms): 347 s on 16 vCPUs (AMD EPYC).", "HSE06-D3(BJ) single points on 4 structures in our DFT code, with a search for lower electronic states (93 atoms): 93 s on one H100.", "ωB97M-V single points on 4 structures in our DFT code, with a search for lower electronic states (93 atoms): 232 s on one H100.", "r²SCAN+rVV10 force constants by finite differences in our DFT code, 5 runs (80 to 93 atoms): 410 to 2,466 s each on 16 vCPUs (AMD EPYC, Intel Xeon).", "r²SCAN+rVV10 force constants by finite differences in our DFT code, 2 runs (10 to 13 atoms): 188 to 409 s each on 8 vCPUs (AMD EPYC, Intel Xeon)."]}